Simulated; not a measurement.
{"formula": "Li2Mn(HPO4)(PO4)", "space_group": "P2_1", "property": "altermagnetism and spin splitting", "method": {"name": "r²SCAN+U (U = 1.7 eV on Mn)", "program": "dft", "known_error": "Its classing of a given order agreed with a second analysis for all 137 antiferromagnets in our tests, so it is as sure as the calculated order and structure."}, "notes": ["The remaining notes are on the crystal's structure and ground state.", "In our tests on oxides, the gap in r²SCAN with a U missed measured ones by 0.5 eV on average, and was about as often too wide as too narrow.", "r²SCAN+U can choose the wrong magnetic order, or give one to a crystal that really has none."], "structure": {"cell": {"a": 4.726, "b": 8.229, "c": 7.528, "beta": 104.47}, "sites": [["Li", "2a", 0.1358, 0, 0.0988], ["Li", "2a", 0.3517, 0.7229, 0.4037], ["Mn", "2a", 0.2469, 0.3613, 0.2533], ["H", "2a", 0.2753, 0.3516, 0.7616], ["P", "2a", 0.1237, 0.0027, 0.4884], ["P", "2a", 0.3802, 0.7183, 0.0059], ["O", "2a", -0.0021, 0.4129, 0.6933], ["O", "2a", 0.1103, 0.5236, 0.4], ["O", "2a", 0.139, 0.8354, 0.9054], ["O", "2a", 0.2417, 0.1678, 0.4542], ["O", "2a", 0.262, 0.5562, 0.0465], ["O", "2a", 0.3671, 0.8888, 0.5976], ["O", "2a", 0.383, 0.1991, 0.1011], ["O", "2a", 0.4929, 0.3071, 0.8066]], "relaxed_in": "r²SCAN+U (U = 1.7 eV on Mn)", "starting_structure": "a calculated one from the Materials Project"}, "values": {"is_altermagnet": false, "largest_spin_moment_within_a_sphere_μB": 3.36, "best_other_order_less_best_altermagnet_meV_per_magnetic_atom": -1.5}, "ground_state": {"method": "r²SCAN+U", "program": "dft", "energy_above_hull_meV_per_atom": 6, "magnetic_order": "antiferromagnetic"}, "notes_on_the_results": {"notes": ["In the calculated order, spins are opposed in all of the Mn–Mn pairs at 4.73 Å and in all at 5.66 Å. The real crystal's pattern can be another.", "It isn't an altermagnet, since a translation takes one spin's atoms to the other's, which makes the two spins' bands the same at every k-point. Of the orders that were searched, the best altermagnet lies 1.5 meV per Mn higher. That compares the best order of each sort on the structure and k-points of the search's rougher runs, and so leaves out what each gains by relaxing."]}}